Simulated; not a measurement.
{"formula": "CrAu3", "space_group": "I4/mmm", "property": "Bader charges", "method": {"name": "r²SCAN, with Bader's analysis of the density", "program": "our DFT code", "known_error": "In our tests on over 100 crystals, our DFT code's and VASP's mean charges of an element differed by 0.01 e in the median, and by about 0.3 e at most, in perchlorates, where our DFT code's match a calculation with all the electrons."}, "notes": ["A Bader charge is not an oxidation state: in a salt it's usually smaller, and in an alloy it also counts how the atoms share the space.", "Our own script averages the atoms' charges, and gives any maximum of the density on a bond between two like atoms of a non-metal or metalloid to those atoms.", "Electrons between the atoms, as in an electride, count as an atom's unless the density has a maximum there.", "The values leave out spin–orbit coupling.", "The remaining notes are on the crystal's structure and ground state.", "r²SCAN puts the magnetic metals Cr, Fe and Co too low in energy beside many of their compounds, so one that has been made can seem unstable, most of all where that element is among its competing phases.", "r²SCAN can give a metal moments that are too large, or that the real one lacks, and can choose the wrong order."], "structure": {"cell": {"a": 4.119, "c": 16.017}, "sites": [["Cr", "4e", 0, 0, 0.1268], ["Au", "4c", 0, 0.5, 0], ["Au", "4d", 0, 0.5, 0.25], ["Au", "4e", 0, 0, 0.3759]], "relaxed_in": "r²SCAN", "starting_structure": "a calculated one from the Alexandria database"}, "values": {"mean_charges_e": {"Cr": 1.02, "Au": -0.34}, "mean_basin_volumes_Å3": {"Cr": 11.3, "Au": 18.9}}, "ground_state": {"method": "r²SCAN", "program": "our DFT code", "energy_above_hull_meV_per_atom": 5, "magnetic_order": "antiferromagnetic"}, "run_times": {"this_property": ["Our DFT code, r²SCAN single point with Bader charges (16 atoms, 324 k-points, spin-polarised): 19 s on 16 vCPUs (AMD EPYC)."]}}